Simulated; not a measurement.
{"formula": "HfZrAuZn", "space_group": "Amm2", "property": "Mössbauer parameters", "of": {"nucleus": "197Au"}, "method": {"name": "r²SCAN", "program": "dft", "known_error": "Those of linear gold(I) were 11 to 38% too small, and those of square-planar gold(III) up to 1.9 mm/s off, most of all where the measured one is near zero."}, "notes": ["Spin–orbit coupling is left out, which can move the gradients at and beside Hf and Au. In our tests it moved some heavy elements' by next to nothing, and Bi's in Bi₂Se₃ by over half.", "The line was fitted to shifts from −1.47 to +2.45 mm/s, so one outside that range may be further off."], "values": {"sites": {"Au": {"isomer_shift_mm_per_s": null, "quadrupole_splitting_mm_per_s": 4.03, "Vzz_1e21_V_per_m2": 38.0, "asymmetry": 0.06, "Vzz_axis": "along b"}}}, "structure": {"cell": {"a": 4.214, "b": 3.371, "c": 10.828}, "sites": [["Hf", "2a", 0, 0, 0], ["Zr", "2b", 0.5, 0, 0.3204], ["Au", "2b", 0.5, 0, 0.5905], ["Zn", "2a", 0, 0, 0.7381]], "relaxed_in": "r²SCAN", "starting_structure": "a calculated one from the Alexandria database"}, "ground_state": {"method": "r²SCAN", "program": "dft", "energy_above_hull_meV_per_atom": 71, "magnetic_order": "none"}, "notes_on_the_results": {"notes": ["The parameters are for atoms at rest. Velocities are for the γ ray of 77.3 keV. The splitting has the sign of eQVzz, for the ground level's tabulated quadrupole moment Q of +547 mb (Stone, IAEA, INDC(NDS)-0833, 2021).", "At Au the isomer shift comes out as +6.00 mm/s.", "By Löwdin's projections in the DFT code, Au's d orbitals hold 9.50 electrons, and dxy + dx²−y² − (dxz + dyz)/2 − dz² is −0.04, with z along the axis of Vzz. These counts move charge from anions to cations, so they compare only between sites with like neighbours, and to about 0.03 electron. A positive imbalance makes Vzz more positive, but uneven p orbitals, which aren't counted, often outweigh it.", "The isomer shift is against a source in Pt, from the density at the nucleus by a straight line that is fitted to the measured shifts of 12 sites. It misses those by nearly a fifth of their range, so the shift isn't given as a value."]}, "run_times": {"this_property": ["r²SCAN single point with electric field gradients (4 atoms, 13,068 k-points): 98 s on 16 vCPUs (Intel Xeon).", "r²SCAN single point with electric field gradients on a coarser k-mesh as a check (4 atoms, 4,992 k-points): 2.2 min on 4 vCPUs (Intel Xeon).", "r²SCAN single point (4 atoms, 3,000 k-points): 59 s on 4 vCPUs (AMD EPYC).", "Together these used 39 vCPU-minutes."]}}